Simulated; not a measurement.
{"formula": "W2SeS3", "space_group": "Pm", "property": "point defect", "of": {"defect": "interstitial Se"}, "method": {"name": "r²SCAN+rVV10 supercell at one k-point, searched from several starting structures in PBEsol, corrected for its size, and set against HSE06's band edges", "program": "VASP 6.6.1, with our DFT code for the band edges and the permittivity, and pydefect 0.10.1 for the correction", "known_error": "This sort of defect wasn't checked systematically, but donors' levels deeper than 0.1 eV were 0.4 eV from measured ones on average, and anion vacancies' 0.6 eV; formation energies were 0.5 eV off for Schottky and Frenkel pairs, nearly all in halides, and a like calculation of neutral oxygen vacancies was 0.8 eV off."}, "notes": ["Charges from 0 to −2 were calculated, in a supercell of 48 atoms whose images lie 9.7 Å apart. There, at one mean-value k-point, away from Γ, VASP relaxed 14 defect structures with PBEsol, and then, with r²SCAN+rVV10, the best at each charge that the defect held. A relaxation stops, often at its first step in the second functional, once it is predicted to gain under 4 meV more in the first or 8 meV in the second, and that gain is counted. One that runs out of steps may have up to 50 meV left. The size correction (after Kumagai and Oba) uses a static permittivity of 5.7 to 13.7 by axis.", "The remaining notes are on the crystal's structure and ground state.", "The gap in r²SCAN+rVV10 is typically 20 to 30% too narrow, by our tests.", "With spin–orbit coupling a gap in r²SCAN+rVV10 is usually too narrow, so it needn't be nearer the real one than the gap without."], "caution": "Some of these results are doubtful; see the notes after them.", "structure": {"cell": {"a": 5.544, "b": 3.204, "c": 7.343, "beta": 120.31}, "sites": [["W", "1a", 0, 0, 0], ["W", "1b", 0.4943, 0.5, 0.9994], ["Se", "1a", 0.8442, 0, 0.2696], ["S", "1a", 0.5032, 0, 0.758], ["S", "1b", -0.0016, 0.5, 0.7539], ["S", "1b", 0.3274, 0.5, 0.2443]], "relaxed_in": "r²SCAN+rVV10", "starting_structure": "a calculated one from the Open Quantum Materials Database"}, "values": {"host_band_gap_eV": 1.54, "stable_charges": [0], "further_charges_may_be_stable": true, "transition_levels": [], "formation_energy_with_fermi_level_at_valence_band_top_eV": {"0": 3.5}, "formation_energy_with_fermi_level_in_mid_gap_eV": 3.5, "growth_for_these_energies": {"favours_the_defect": "most", "chemical_potentials_from_elements_at_0_K_eV": {"Se": 0.0}, "in_equilibrium_with": ["elemental Se"]}, "opposite_growth": {"chemical_potentials_from_elements_at_0_K_eV": {"Se": -0.92}, "in_equilibrium_with": ["elemental W", "solid WS₂ from the Materials Project"], "adds_to_formation_energy_eV": 0.92}}, "ground_state": {"method": "r²SCAN+rVV10", "program": "our DFT code", "energy_above_hull_meV_per_atom": 3, "magnetic_order": "none"}, "notes_on_the_results": {"notes": ["Aligned by the mean electrostatic potential, HSE06's valence-band top lies 0.22 eV below r²SCAN+rVV10's, and its conduction-band bottom 0.18 eV above r²SCAN+rVV10's, whose gap is 1.13 eV with the supercell's settings. These values leave out spin–orbit coupling, which narrows the ground state's gap by 0.13 eV. Unless it is said below, a deep level stays put while those edges move, so its depth changes by that edge's shift.", "The defect is neutral at every Fermi level, with no level in the gap.", "At a charge of 0, it has 3 W at 2.49 to 2.53 Å and 1 S at 2.84 Å, and one S atom has moved 2.9 Å away from it.", "These energies put the crystal 3 meV per atom above its competing phases of other formulas, which is within the functional's error, so it is taken as level with them, which narrows the chemical potentials' range or fixes them.", "No run was made at a positive charge, since the search stops where PBEsol shows no level of the defect's own for more holes, so such a state isn't ruled out.", "With the Fermi level at the valence-band top, the formation energy is 8.16 eV at a charge of −2. By these runs that charge is never stable, and in a larger cell the defect may not keep it.", "Only its likeliest places were calculated, so a lower one may have been missed. At a charge of 0 it has pushed one S so far that it may have taken that atom's site, and left that atom as the interstitial. The two may then cost less apart. Only the nearest neighbours are listed, so longer bonds may be left out.", "The remaining notes are on the crystal's structure and ground state.", "The crystal's relaxation moved far from the starting structure."]}, "run_times": {"this_property": ["Our DFT code, r²SCAN single point, 2 runs (6 atoms): 7 s (72 k-points) and 13 s (320 k-points) on 4 vCPUs (AMD EPYC).", "Our DFT code, r²SCAN single point with band energies, 3 runs (6 atoms): from 6 s (180 k-points, bands at 4 k-points) to 18 s (72 k-points, bands at 165 k-points) on 4 vCPUs (AMD EPYC), summing to 33 s.", "Our DFT code, HSE06 single point with band energies (6 atoms, 144 k-points, bands at 3 k-points): 67 s on 16 vCPUs (AMD EPYC).", "Our DFT code, r²SCAN DFPT Γ-point phonons, permittivity and Born charges with their ground state (6 atoms, 140 k-points, further k-points of its own for the field's response): 30 s on 16 vCPUs (AMD EPYC).", "pydefect, finite-size charge corrections, 6 runs: 2 to 3 s each on 4 vCPUs (AMD EPYC), summing to 13 s.", "Its runs, timed or not, include those on the perfect crystal, and any on an element, but not those behind its hull of competing phases."]}}